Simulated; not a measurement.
{"formula": "Cs2CuPS4", "space_group": "Fddd", "property": "band gap", "method": {"name": "HSE06, without phonons or spin–orbit coupling, but for the values that name the coupling", "program": "dft", "known_error": "In our tests on 80 compounds of Cu or Ag, HSE06 missed the measured gap by 0.35 eV on average, and was usually too narrow."}, "notes": ["HSE06's band edges were sought on its k-mesh, at points where the ground state's bands lie at or near their edges, and where its own levels pointed to a narrower gap. So a place that symmetry doesn't fix is usually taken from those bands, and is only rough.", "Coordinates of k are in the reciprocal axes of the conventional cell."], "structure": {"origin_choice": 2, "cell": {"a": 5.829, "b": 13.001, "c": 24.031}, "sites": [["Cs", "16g", 0.125, 0.125, 0.3002], ["Cu", "8a", 0.125, 0.125, 0.125], ["P", "8b", 0.125, 0.125, 0.625], ["S", "32h", 0.0885, 0.2863, 0.8266]], "relaxed_in": "r²SCAN+rVV10", "starting_structure": "a calculated one from the Alexandria database"}, "values": {"band_gap_eV": 2.75, "gap_type": "indirect", "valence_top_at": "near k = (0.56, 0, 0)", "conduction_bottom_at": "Γ", "least_direct_gap_eV": 3.07, "least_direct_gap_at": "Γ", "band_gap_with_spin_orbit_eV": 2.74}, "ground_state": {"method": "r²SCAN+rVV10", "program": "dft", "energy_above_hull_meV_per_atom": 43, "band_gap_eV": 1.7, "magnetic_order": "none"}, "notes_on_the_results": {"notes": ["The gap with spin–orbit coupling is HSE06's, less the 0.01 eV that the coupling takes from the gap in r²SCAN on this structure."]}, "run_times": {"this_property": ["HSE06 single point with band energies (16 atoms, 30 k-points, bands at 5 k-points): 40 s on 16 vCPUs (Intel Xeon).", "r²SCAN single point, 2 runs (16 atoms): 12 s (20 k-points) and 30 s (120 k-points) on 4 vCPUs (Intel Xeon).", "r²SCAN single point with band energies (16 atoms, 20 k-points, bands at 42 k-points): 11 s on 16 vCPUs (Intel Xeon).", "r²SCAN single point with band energies (16 atoms, 20 k-points, bands at 12 k-points): 12 s on 4 vCPUs (Intel Xeon).", "r²SCAN+SOC single point with band energies (16 atoms, 20 k-points, with a search for the band edges over many further k-points): 13 s on 16 vCPUs (AMD EPYC).", "Together these used 21 vCPU-minutes.", "Of these, the runs added for a study of the band edges with spin–orbit coupling (methods run: r²SCAN, r²SCAN+SOC) used 10 vCPU-minutes.", "A calculation may also rest on runs that weren't added for it."]}}